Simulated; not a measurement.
{"formula": "PdCu6Ge", "space_group": "P-6m2", "property": "relaxed structure and formation energy", "method": {"name": "r²SCAN", "program": "dft", "known_error": "On alloys and other crystals with few anions or none in our tests, it missed measured formation enthalpies by 0.05 eV per atom and volumes by 1.5% on average. Its competing phases and elements may have used any of our builds. Put on one zero, their energies agreed within 0.13 meV per atom in nine of ten, but about one magnetic run in fifty ended in another state."}, "notes": ["A learned potential took the relaxation's first steps, and DFT finished it. No distortion of lower symmetry was looked for, except any that an order of spins or orbitals brings, so the crystal may be unstable against one.", "The hull is built from a list of measured and predicted phases of these elements, in the same method. Most of those were relaxed by a learned potential and then loosely by DFT, which in a few left the potential's cell as it was.", "In our tests the cohesive energies of 22 transition metals missed by 0.4 eV per atom on average, and a compound carries its elements' errors in proportion.", "The states at the Fermi level are averaged over about 0.1 eV.", "A label such as Cu1 counts that element's sites, in the structure's order.", "The formation energy is relative to fcc Pd (ferromagnetic in r²SCAN, unlike the real metal; the moments lower that metal by about 10 meV per Pd atom), fcc Cu and diamond Ge.", "Our list of phases has no other structure of this formula, so none was compared."], "structure": {"cell": {"a": 5.199, "c": 4.223}, "sites": [["Pd", "1a", 0, 0, 0], ["Cu", "3j", 0.5023, 0.4977, 0], ["Cu", "3k", 0.8297, 0.1703, 0.5], ["Ge", "1d", "1/3", "2/3", 0.5]], "relaxed_in": "r²SCAN", "before_relaxation": {"source": "a calculated one from the Alexandria database", "space_group": "P-6m2", "cell": {"a": 5.265, "c": 4.282}, "sites": [["Pd", "1a", 0, 0, 0], ["Cu", "3j", 0.5021, 0.4979, 0], ["Cu", "3k", 0.8301, 0.1699, 0.5], ["Ge", "1d", "1/3", "2/3", 0.5]]}}, "values": {"formation_energy_eV_per_atom": -0.046, "energy_above_hull_meV_per_atom": 59, "cohesive_energy_eV_per_atom": 3.96, "band_gap_eV": 0.0, "states_at_fermi_level_per_eV_per_atom": 0.31, "unenhanced_sommerfeld_coefficient_mJ_per_K2_per_mol_of_atoms": 0.72, "density_g_per_cm3": 9.41, "volume_Å3_per_atom": 12.35, "magnetic_order": "none", "dimensions_of_bonding": 3, "is_polar": false, "nearest_neighbours_Å": {"Cu–Cu": 2.54, "Cu–Ge": 2.6, "Pd–Cu": 2.6}, "neighbours": {"Pd": "12 Cu (6 at 2.60 and 6 at 2.61 Å) [anticuboctahedron]", "Cu1": "8 Cu (2 at 2.56, 4 at 2.58 and 2 at 2.63 Å), 2 Pd at 2.60 Å and 2 Ge at 2.60 Å [anticuboctahedron]", "Cu2": "8 Cu (2 at 2.54, 4 at 2.58 and 2 at 2.66 Å), 2 Ge at 2.60 Å and 2 Pd at 2.61 Å [anticuboctahedron]", "Ge": "12 Cu at 2.60 Å [anticuboctahedron]"}, "shortest_distances_of_other_pairs_Å": {"Pd–Ge": 3.67}, "lowest_mixture_of_other_formulas": [{"formula": "Cu", "share_of_atoms": 0.75}, {"formula": "PdGe", "space_group": "Pnma", "share_of_atoms": 0.25, "formation_energy_eV_per_atom": -0.418, "structure_is_from": "the Materials Project"}], "energy_above_that_mixture_meV_per_atom": 59}, "notes_on_the_results": {"notes": ["No lower state came from starting with parallel or opposed spins."]}, "run_times": {"relaxation_and_ground_state": ["The learned potential PET-MAD, first guess at the structure, which DFT may not use (8 atoms): 14 s on 4 vCPUs (AMD EPYC).", "r²SCAN single point, 10 runs: from 12 s (8 atoms, 441 k-points, light settings) to 53 s (16 atoms, 245 k-points, spin-polarised, light settings) on 4 vCPUs (Intel Xeon), summing to 3.8 min.", "r²SCAN single point, 2 runs (16 atoms, spin-polarised, light settings): 30 s (216 k-points) and 31 s (240 k-points) on 16 vCPUs (Intel Xeon).", "r²SCAN relaxation (8 atoms, 441 k-points, 5 steps): 22 s on 4 vCPUs (Intel Xeon).", "r²SCAN single point with band energies (8 atoms, 576 k-points, bands at 209 k-points): 53 s on 4 vCPUs (Intel Xeon).", "Together these used 37 vCPU-minutes."]}}